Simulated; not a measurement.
{"title": "Diffusion of W through ZrB₂, by Zr vacancies", "series": ["Guests in ZrB₂, on the Zr site", "W in conducting borides, oxides and phosphides, on a metal's site"], "method": "Plane-wave PAW DFT in our DFT code, in a neutral periodic cell of the ideal crystal, of fixed size, at 0 K, with no zero-point energy or spin–orbit coupling. The learned potential PET-OMat-S 1.0 proposed starting structures, and gives none of the values. r²SCAN relaxed them with quicker settings: a 2×2×2 k-mesh, a smearing of 0.2 eV, coarser grids, larger cores for a host's late metals, and plane waves that fade out around 390 eV. r²SCAN's energies are single points at those structures, on a 5×5×5 mesh (interpolated from a coarser one) with that cutoff at 390 eV and a search for lower electronic and magnetic states, and are extrapolated from a smearing of 0.1 eV to none. PBEsol, RPBE and optB86b-vdW gave single points on the coarse mesh, with spin only where r²SCAN has moments and with those structures stretched to each one's own lattice, and take r²SCAN's correction for the mesh. ", "search": "The potential found 9 forms and tried 52 paths between them. r²SCAN then made 9 relaxations, screened the saddles that could matter by single points, and made 3 climbing-image elastic bands, from bent starts. No saddle's vibrations were calculated. The search allows one vacancy, within 5.8 Å of the guest, and at most one host atom on a wrong site, so it leaves out clusters of vacancies. This is diffusion through the perfect lattice, while in a real film grain boundaries are often much faster.", "definitions": "The migration barrier is the highest saddle of the lowest path found on which the guest can travel without end, over the defect's lowest form. The pair has to travel as a whole, so the vacancy must also get round the guest, or leave it and come back. A binding energy is positive where the two attract. The activation energies are the highest saddle over the lone guest on its site, with and without the cost of making the vacancy, and hold at low temperature while few guests are paired. But where a vacancy costs less than the binding energy, most guests on these sites are paired in equilibrium, so the one with equilibrium vacancies counts from the pair, and equals the migration barrier. Clusters aren't allowed for. A guest that prefers another sort of site has to pay that difference too. A removed host atom goes to a reservoir at either of two limits. Each is where the host meets that pure element (hexagonal close-packed Zr; α-rhombohedral B) or, if that comes first, where the other element's vacancies cost nothing. Each method has its own limits, which are named as in r²SCAN. These are outer bounds, which ignore antisites, the host's other compounds and any that the guest would form. A relaxation volume is by how much the defect would swell the crystal at a fixed shape (which the bulk modulus also assumes), and directions are on the conventional cell's three axes.", "known_errors": "Against measurements, the main method's activation energies with equilibrium vacancies, taken at a pure element's chemical potential or midway between the two and not at these records' narrower limits, were 51% off on average (2.25 eV, and at worst 101% too high, for Mo in MoSi₂) for 10 cases in TiC, ZrC, NbC, NiAl, MoSi₂, TiSi₂, CoSi₂ and TiN, and 9 were too high. That misses our mark for the values. The other functionals erred alike. The cell's size and the search's limits explain a part. The rest, which wasn't tested, is probably that real samples are off stoichiometry, and diffuse by clusters of defects or along boundaries. So diffusion in a real film may be many decades faster. The barrier wasn't checked apart from the other terms. In tests, a final mesh 1.6 times as dense moved 9 barriers by 0.01 eV on average (0.4% of their size, and 0.03 eV at most), and 21 vacancies' formation energies by 0.03 eV on average (1.4% of their size, and 0.13 eV at most). Cells of twice the size moved 14 barriers by 0.09 eV on average (3.0% of their size, and 0.39 eV at most), and 12 vacancies' formation energies by 0.07 eV on average (2.3% of their size, and 0.29 eV at most). VASP in our DFT code's place moved 7 barriers by 0.01 eV on average (0.3% of their size, and 0.02 eV at most), and 4 vacancies' formation energies by 0.01 eV on average (0.3% of their size, and 0.02 eV at most). The search can miss a lower path or form. Of 53 routes that a test searched again, twice as hard and with other potentials, 4 ended with a saddle or a resting form over 0.1 eV lower, and 2 with one that much higher, by up to 23% of the barrier. Binding energies are less sure in proportion. The denser mesh moved 7 of them by 0.03 eV on average (9% of their size, and 0.06 eV at most), and the larger cells moved 10 by 0.04 eV (10%, and 0.14 eV at most).", "doubts": ["Some of these results are doubtful; see the notes after them."], "host": {"name": "ZrB₂", "structure": "AlB₂ type", "space_group": "P6/mmm (191)", "r²SCAN lattice constants, Å": [3.168, 3.168, 3.551], "r²SCAN bulk modulus, GPa": 243, "supercell": "192 sites, at least 12.67 Å from their images", "formation energy, eV per atom": {"r²SCAN": -1.07, "PBEsol": -1.08, "RPBE": -1.0, "optB86b-vdW": -1.05}, "r²SCAN mean Bader charges, e": {"Zr": 1.65, "B": -0.83}, "r²SCAN chemical potentials, in eV from the pure elements'": {"Zr-rich": {"Zr": 0.0, "B": -1.6}, "B-rich": {"Zr": -3.2, "B": 0.0}}}, "values": {"migration barrier, eV": {"r²SCAN": 6.7, "PBEsol": 7.05, "RPBE": 6.59, "optB86b-vdW": 6.73}, "vacancy's formation energy, eV": {"against pure Zr": {"r²SCAN": 5.22, "PBEsol": 5.71, "RPBE": 5.01, "optB86b-vdW": 5.39}, "Zr-rich": {"r²SCAN": 5.22, "PBEsol": 5.71, "RPBE": 5.01, "optB86b-vdW": 5.39}, "B-rich": {"r²SCAN": 2.02, "PBEsol": 2.47, "RPBE": 2.02, "optB86b-vdW": 2.24}}, "activation energy with equilibrium vacancies, eV": {"Zr-rich": {"r²SCAN": 11.25, "PBEsol": 12.08, "RPBE": 10.94, "optB86b-vdW": 11.46}, "B-rich": {"r²SCAN": 8.05, "PBEsol": 8.84, "RPBE": 7.95, "optB86b-vdW": 8.3}}, "binding energy of the lowest pair, eV": {"r²SCAN": 0.68, "PBEsol": 0.68, "RPBE": 0.66, "optB86b-vdW": 0.67}, "activation energy at a fixed concentration of vacancies, eV": {"r²SCAN": 6.02, "PBEsol": 6.37, "RPBE": 5.93, "optB86b-vdW": 6.06}, "r²SCAN binding energy of a pair 5.49 Å apart, partly with the quicker settings, eV": 0.23, "the path's highest hop that moves the guest": {"in which": "the guest moves 3.1 Å", "its top over the lowest pair, eV": {"r²SCAN": 6.7, "PBEsol": 7.05, "RPBE": 6.59, "optB86b-vdW": 6.73}}, "directions": "That barrier is for travel within the (0 0 1) plane or any equivalent. A vacancy that goes further than 5.8 Å from the guest wasn't tried, and might open more directions at that barrier.", "migration barrier in all three dimensions (an upper bound), eV": {"r²SCAN": 8.42, "PBEsol": 8.63, "RPBE": 8.06, "optB86b-vdW": 8.42}, "agreement": "r²SCAN, PBEsol, RPBE and optB86b-vdW put the migration barrier from 6.59 to 7.05 eV, a spread of 7% of r²SCAN's value."}, "rates": {"about": "Each is log₁₀ of a rate in s⁻¹, as ν exp(−E/kT) with that functional's energy. ν is 4.2 THz, the frequency in a sine-shaped well of the limiting hop's r²SCAN height, length and mass. That leaves out the entropy and the number of equivalent hops, which can add two or more decades, and an error of 0.1 eV is 0.75 decades at 400 °C.", "one pair's passages over the highest saddle": {"100 °C": {"r²SCAN": -77.9, "PBEsol": -82.6, "RPBE": -76.4, "optB86b-vdW": -78.3}, "400 °C": {"r²SCAN": -37.5, "PBEsol": -40.1, "RPBE": -36.7, "optB86b-vdW": -37.8}, "800 °C": {"r²SCAN": -18.8, "PBEsol": -20.5, "RPBE": -18.3, "optB86b-vdW": -19.0}}}, "the lowest form, in r²SCAN": {"form": "The guest is on a site of Zr, 0.02 Å from its centre. Empty site: Zr (3.6 Å from the guest).", "guest's nearest atoms' distances, Å": {"B": [2.5, 2.51, 2.51, 2.51, 2.51, 2.51, 2.52, 2.52, 2.52, 2.52, 2.52, 2.52], "Zr": [3.15, 3.15, 3.15, 3.15, 3.15, 3.15]}, "guest's Bader charge, e": 0.98, "guest's Bader volume, Å³": 14.3, "guest's moment, μB": 0.0, "relaxation volume, Å³": -10.2, "atoms around the guest (x y z from it, Å)": "B 0.00 -1.81 1.73; B -1.57 -0.90 1.73; B 1.57 0.90 1.73; B 0.00 1.81 1.73; B 1.57 -0.90 1.74; B -1.57 0.90 1.74; B -1.53 -0.89 -1.79; B 0.00 -1.77 -1.79; B 0.00 1.77 -1.79; B 1.53 0.89 -1.79; B 1.53 -0.89 -1.79; B -1.53 0.89 -1.79; Zr -3.15 0.00 -0.02; Zr 3.15 0.00 -0.02; Zr 1.57 -2.73 -0.02; Zr -1.57 2.72 -0.02; Zr -1.57 -2.73 -0.02; Zr 1.57 2.73 -0.02"}, "the highest saddle, in r²SCAN": {"on a hop in which": "the guest moves 3.1 Å", "guest's nearest atoms' distances, Å": {"B": [2.13, 2.13, 2.23, 2.23], "Zr": [2.63]}, "guest's Bader charge, e": 0.88, "guest's Bader volume, Å³": 16.8, "guest's moment, μB": 0.63, "relaxation volume, Å³": -0.2, "atoms around the guest (x y z from it, Å)": "B -0.61 -0.36 -2.01; B -0.61 -0.36 2.01; B 1.02 0.58 -1.89; B 1.02 0.58 1.89; Zr -2.27 -1.32 0.00; B -2.11 0.58 -1.75; B -2.11 0.58 1.75; B -0.55 -2.13 -1.75; B -0.55 -2.13 1.75; Zr 2.52 1.45 0.00; B 0.96 2.39 -1.78; B 0.96 2.39 1.79; B 2.55 -0.37 -1.78; B 2.55 -0.37 1.78"}, "path": {"about": "Energies here are r²SCAN's with the quicker settings, over form A, which is the lowest with the final ones. These hops can be repeated without end, and each round advances the guest by 1.58 Å along [1 1 0] on average.", "forms": {"A": {"energy, eV": 0.0, "form": "The guest is on a site of Zr, 0.02 Å from its centre. Empty site: Zr (3.6 Å from the guest)."}, "B": {"energy, eV": 0.07, "form": "The guest is on a site of Zr, 0.03 Å from its centre. Empty site: Zr (3.1 Å from the guest)."}, "C": {"energy, eV": 0.45, "form": "The guest is on a site of Zr, 0.01 Å from its centre. Empty site: Zr (5.5 Å from the guest)."}}, "hops": [{"from": "B", "to": "C", "in which": "an atom of Zr moves 3.09 Å", "top, eV": 6.39}, {"from": "C", "to": "B", "in which": "an atom of Zr moves 3.09 Å", "top, eV": 6.39}, {"from": "B", "to": "B", "in which": "the guest moves 3.1 Å", "top, eV": 6.56}]}, "notes_on_the_results": {"doubts": ["In r²SCAN the guest and a vacancy on the Zr sites still attract by 0.23 eV when 5.49 Å apart. If that comes from the cell's size, that site's solution, binding and activation energies are off by up to as much."]}, "run_times": ["r²SCAN relaxation of the perfect supercell, in our DFT code (192 atoms): 78 s on 16 vCPUs (AMD EPYC).", "r²SCAN single points at the full cutoff, on the fine mesh with a search for lower electronic states, and on the coarse mesh, in our DFT code, 8 runs (191 to 192 atoms): 499 to 953 s each on 16 vCPUs (AMD EPYC, Intel Xeon).", "single points in PBEsol, RPBE, optB86b-vdW, in our DFT code, 4 runs (191 to 192 atoms): 224 to 3,833 s each on 8 vCPUs (AMD EPYC, Intel Xeon).", "relaxations of a reference crystal or molecule in each functional, in our DFT code, 8 runs (1 to 36 atoms): 4 to 49 s each on 8 vCPUs (AMD EPYC).", "a search for forms and paths with the learned potential PET-OMat-S 1.0, which only proposes structures (191 atoms): 1,350 s on 8 vCPUs (AMD EPYC).", "a stretch of the search for the lowest path, which is many r²SCAN relaxations and elastic bands, in our DFT code, 3 runs (191 atoms): 279 to 5,750 s each on 16 vCPUs (AMD EPYC, Intel Xeon).", "single points in HSE06, in our DFT code (191 atoms): 80 s on one H200.", "a search for single sites' forms with the learned potential PET-OMat-S 1.0, which only proposes structures, 2 runs (191 to 192 atoms): 129 to 496 s each on 4 vCPUs (AMD EPYC, Intel Xeon).", "r²SCAN relaxations of one site, in our DFT code, 2 runs (191 to 192 atoms): 77 to 242 s each on 8 vCPUs (AMD EPYC, Intel Xeon)."]}